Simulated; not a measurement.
{"formula": "Nb2Co3Ir", "space_group": "P6_3/mmc", "property": "Bader charges", "method": {"name": "r²SCAN, with Bader's analysis of the density", "program": "our DFT code", "known_error": "In our tests on over 100 crystals, our DFT code's and VASP's mean charges of an element differed by 0.01 e in the median, and by about 0.3 e at most, in perchlorates, where our DFT code's match a calculation with all the electrons."}, "notes": ["A Bader charge is not an oxidation state: in a salt it's usually smaller, and in an alloy it also counts how the atoms share the space.", "Our own script averages the atoms' charges, and gives any maximum of the density on a bond between two like atoms of a non-metal or metalloid to those atoms.", "Electrons between the atoms, as in an electride, count as an atom's unless the density has a maximum there.", "The values leave out spin–orbit coupling.", "The remaining notes are on the crystal's structure and ground state.", "r²SCAN puts the magnetic metals Cr, Fe and Co too low in energy beside many of their compounds, so one that has been made can seem unstable, most of all where that element is among its competing phases.", "r²SCAN can give a metal moments that are too large, or that the real one lacks, and can choose the wrong order."], "caution": "The crystal's structure or ground state is in some doubt; see the notes after the results.", "structure": {"cell": {"a": 4.787, "c": 8.248}, "sites": [["Nb", "4f", "1/3", "2/3", 0.0743], ["Co", "6h", 0.8277, 0.6554, 0.25], ["Ir", "2a", 0, 0, 0]], "relaxed_in": "r²SCAN", "starting_structure": "a calculated one from the Alexandria database"}, "values": {"mean_charges_e": {"Nb": 1.11, "Co": -0.24, "Ir": -1.49}, "mean_basin_volumes_Å3": {"Nb": 13.8, "Co": 11.7, "Ir": 19.1}}, "ground_state": {"method": "r²SCAN", "program": "our DFT code", "energy_above_hull_meV_per_atom": 55, "magnetic_order": "antiferromagnetic"}, "notes_on_the_results": {"notes": ["The remaining notes are on the crystal's structure and ground state.", "In its magnetic order, a distortion shifts atoms by up to 0.04 Å, which is averaged out in the structure that is given."]}, "run_times": {"this_property": ["Our DFT code, r²SCAN single point with Bader charges (24 atoms, 270 k-points, spin-polarised): 80 s on 16 vCPUs (AMD EPYC)."]}}